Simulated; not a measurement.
{"formula": "Ba2LaPt", "space_group": "P4/nmm", "property": "electric field gradients and quadrupole couplings", "method": {"name": "r²SCAN", "program": "dft", "known_error": "These runs use the DFT code's usual PAW data, as the ground state did."}, "notes": ["The gradients are for atoms at rest. Vzz is the tensor's principal value of largest size. A coupling is the size of eQVzz/h, for the isotope's tabulated quadrupole moment Q (Stone, IAEA, INDC(NDS)-0833, 2021). A site's number counts its element's sites in the structure's order.", "Spin–orbit coupling is left out, which can move the gradients at and beside Pt. In our tests it moved some heavy elements' by next to nothing, and Bi's in Bi₂Se₃ by over half.", "We haven't compared a gradient at Pt with measurement, so the known error doesn't cover it.", "The remaining notes are on the crystal's structure and ground state.", "r²SCAN can give a metal moments that are too large, or that the real one lacks, and can choose the wrong order."], "caution": "Some of these results are doubtful; see the notes after them.", "structure": {"origin_choice": 2, "cell": {"a": 4.262, "c": 20.261}, "sites": [["Ba", "2c", 0.25, 0.25, 0.0885], ["Ba", "2c", 0.25, 0.25, 0.7308], ["La", "2c", 0.25, 0.25, 0.4332], ["Pt", "2c", 0.25, 0.25, 0.5775]], "relaxed_in": "r²SCAN", "starting_structure": "a calculated one from the Alexandria database"}, "values": {"sites": {"Ba1": {"Vzz_1e21_V_per_m2": -4.88, "asymmetry": 0.0, "isotope": "137Ba", "quadrupole_coupling_size_MHz": 27.8, "highest_NQR_line_MHz": 13.9}, "Ba2": {"Vzz_1e21_V_per_m2": -8.35, "asymmetry": 0.0, "isotope": "137Ba", "quadrupole_coupling_size_MHz": 47.6, "highest_NQR_line_MHz": 23.8}, "La": {"Vzz_1e21_V_per_m2": 7.55, "asymmetry": 0.0, "isotope": "139La", "quadrupole_coupling_size_MHz": 37.6, "highest_NQR_line_MHz": 8.06}, "Pt": {"Vzz_1e21_V_per_m2": 4.41, "asymmetry": 0.0, "Vzz_axis": "along c (along its bonds to Ba and La)"}}}, "ground_state": {"method": "r²SCAN", "program": "dft", "energy_above_hull_meV_per_atom": null, "magnetic_order": "ferromagnetic"}, "notes_on_the_results": {"notes": ["The gradient at Pt is what is left of large parts that cancel.", "At Ba1, Ba2 and La, a coarser mesh of k-points may change the gradient by up to a quarter, or by 0.04 × 10²¹ V/m² where it is small.", "The gradients are those of the magnetic state, whose order, uneven filling of the orbitals or slight distortion can give a site a gradient or an asymmetry that the structure's symmetry forbids. Where it makes a site's atoms differ, the largest is given. Vzz runs from +2.39 to +4.41 at Pt and from +7.06 to +7.55 at La. An NQR line leaves out the hyperfine field of that order, which would split it.", "The remaining notes are on the crystal's structure and ground state.", "We don't give the energy above the hull, which is in doubt."]}, "run_times": {"this_property": ["r²SCAN single point with electric field gradients (8 atoms, 1,176 k-points, spin-polarised): 6.9 min on 16 vCPUs (Intel Xeon).", "r²SCAN single point with electric field gradients on a coarser k-mesh as a check (8 atoms, 512 k-points, spin-polarised): 12 min on 4 vCPUs (Intel Xeon).", "Together these used 2.7 vCPU-hours."]}}